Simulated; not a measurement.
{"material": "monolayer PtS₂ on Nb(110)", "family": "contacts to monolayer semiconductors", "design": {"channel": "PtS2", "contact": "Nb", "face": null}, "system": "monolayer PtS₂ on Nb(110)", "channel": "PtS₂", "contact": "Nb", "contact_structure": "bcc", "contact_face": "(110)", "method": "One unstrained sheet on a slab of the contact, relaxed in r²SCAN+rVV10 by our DFT code, with 0.1 eV of Gaussian smearing, from a structure that the learned potential PET-MAD had chosen and relaxed. The free sheet's HSE06 band edges, with spin–orbit shifts from r²SCAN in VASP, are placed by the electrostatic potential at the sheet's innermost atoms. The values are the cells' weighted mean.", "check_against_measurements": {"summary": "Against published spectra of 18 monolayers on clean conductors (such as those of Bruix et al.), hole barriers were 0.20 eV off (root mean square, and 0.64 at worst), and the change from one channel to another 0.13 eV off, while three monolayer transistors' electron barriers (Xing et al. and Liu et al.) were 0.16 to 0.63 eV under the calculated ones. The change from one contact to another is much less sure: in those spectra it was 0.23 eV off, no better than predicting no change (0.20), and in devices, mostly of thicker flakes that were calculated as one sheet, it was 0.34 eV off against 0.42, a gain that rests on one laboratory's series, with only 5 of 14 large calculated changes measured at half their size or more. One more measured contact gave no result, as its relaxation didn't settle. A later comparison, with one spectrum each of MoSSe, WSSe, PtTe₂, phosphorene, arsenene and PbI₂ (such as that of Sakano et al.), was worse: their hole barriers were 0.38 eV off (0.73 for phosphorene), and a change of channel 0.41 eV, against 0.73 for predicting none. Beyond those, only the dichalcogenides of Mo and W, PtSe₂, InSe and GaSe were compared. The other properties, the metallic compounds and most of the other contacts weren't.", "properties": {"electron barrier": {"bar": "missed, with an error of 0.23 eV in a change of contact in spectra, against 0.20 for predicting no change, though it met the bar in devices and, over all the spectra, for a change of channel", "least_change_taken_as_resolved": "0.45 eV"}, "hole barrier": {"bar": "missed, with an error of 0.23 eV in a change of contact in spectra, against 0.20 for predicting no change, though it met the bar in devices and, over all the spectra, for a change of channel", "least_change_taken_as_resolved": "0.45 eV"}}, "failed": {"a barrier's change between two contacts, against spectra": "an error in a change of 0.23 eV, against a bar of 0.40 and 0.20 for predicting no change, though it beat that against devices"}}, "limits": "This is an ideal, clean and static contact to an undoped sheet, unlike a metal that is evaporated straight onto one. The free sheet's edges are moved rigidly, which leaves out the contact's screening of the gap and the mixing of their states. Barriers read from transistors can be far lower. Only pure Fe, Co and Ni have spin, and no charge density wave is looked for, though a contact's free top layer can relax into one. The sheet can shift one thin slab's work function by up to about 0.3 eV.", "caution": "Some of these results are doubtful; see the notes after them.", "definitions": "The electron barrier is the sheet's conduction edge less the Fermi level, and the hole barrier the Fermi level less its valence edge. The spacing is between the two facing planes of atoms. The work of separation parts the two without letting either relax.", "free_sheet": {"structure": "1T", "lattice_A": [3.523, 3.523], "ionisation_energy_eV": 6.964, "electron_affinity_eV": 4.313}, "values": {"electron_barrier_eV": 1.989, "hole_barrier_eV": 0.661, "work_function_of_slab_underside_eV": 4.715, "vacuum_level_change_on_adding_sheet_eV": 0.907, "rigid_work_of_separation_J_per_m2": 5.44, "spacing_between_outer_planes_A": 1.817}, "cells": [{"contact_thickness": "4 planes", "contact_strains": [0.0294, -0.0283], "area_A2": 107.5, "weight": 0.5, "values": {"electron_barrier_eV": 1.836, "hole_barrier_eV": 0.814, "work_function_of_slab_underside_eV": 4.718, "vacuum_level_change_on_adding_sheet_eV": 0.797, "rigid_work_of_separation_J_per_m2": 5.126, "spacing_between_outer_planes_A": 1.855}, "largest_force_eV_per_A": 0.088, "structure_from_learned_potential": {"cell_A": [[-7.047, 0.0, 0.0], [-1.762, -15.256, 0.0], [0.0, 0.0, 26.245]], "symbols": ["Pt", "S", "S", "Pt", "S", "S", "Pt", "S", "S", "Pt", "S", "S", "Pt", "S", "S", "Pt", "S", "S", "Pt", "S", "S", "Pt", "S", "S", "Pt", "S", "S", "Pt", "S", "S", "Nb", "Nb", "Nb", "Nb", "Nb", "Nb", "Nb", "Nb", "Nb", "Nb", "Nb", "Nb", "Nb", "Nb", "Nb", "Nb", "Nb", "Nb", "Nb", "Nb", "Nb", "Nb", "Nb", "Nb", "Nb", "Nb", "Nb", "Nb", "Nb", "Nb", "Nb", "Nb", "Nb", "Nb", "Nb", "Nb", "Nb", "Nb", "Nb", "Nb", "Nb", "Nb", "Nb", "Nb", "Nb", "Nb", "Nb", "Nb", "Nb", "Nb", "Nb", "Nb", "Nb", "Nb", "Nb", "Nb"], "positions_A": [[-13.288, -14.349, 17.41], [-13.518, -12.378, 18.66], [-11.818, -13.037, 15.944], [-9.822, -14.719, 18.782], [-9.854, -12.443, 18.854], [-8.304, -13.521, 15.701], [-11.741, -11.301, 17.551], [-11.612, -9.362, 18.897], [-9.99, -10.307, 16.317], [-13.263, -8.31, 17.649], [-12.993, -6.074, 18.763], [-11.475, -7.342, 16.351], [-8.244, -11.481, 17.442], [-7.974, -9.422, 18.818], [-6.759, -10.386, 15.857], [-9.777, -8.369, 17.68], [-9.732, -6.372, 18.968], [-8.015, -7.417, 16.302], [-11.165, -5.208, 17.486], [-11.184, -3.178, 18.694], [-9.211, -4.62, 15.858], [-7.737, -5.299, 17.606], [-7.497, -3.256, 18.679], [-5.464, -4.128, 15.774], [-9.283, -1.886, 18.737], [-10.181, 0.109, 19.245], [-7.593, -1.548, 15.671], [-5.884, -2.213, 17.286], [-6.032, -0.319, 18.697], [-4.148, -0.906, 15.914], [0.002, 0.021, 13.921], [-2.622, -1.125, 14.009], [-0.957, -3.314, 14.036], [-5.35, -2.159, 14.107], [-3.655, -4.313, 13.924], [-1.806, -6.478, 14.11], [-6.237, -5.522, 13.936], [-4.405, -7.643, 13.943], [-2.609, -9.767, 13.95], [-7.051, -8.67, 14.152], [-5.161, -11.004, 14.125], [-3.396, -13.149, 13.973], [-7.836, -11.89, 13.976], [-6.156, -14.187, 14.168], [-8.368, -13.622, 11.654], [-3.964, -14.711, 11.654], [-0.44, -1.635, 11.654], [-4.844, -0.545, 11.654], [-3.083, -2.724, 11.654], [-1.321, -4.904, 11.654], [-5.725, -3.814, 11.654], [-3.964, -5.994, 11.654], [-2.202, -8.173, 11.654], [-6.606, -7.083, 11.654], [-4.844, -9.263, 11.654], [-3.083, -11.442, 11.654], [-7.487, -10.352, 11.654], [-5.725, -12.532, 11.654], [-7.927, -11.987, 9.256], [-3.523, -13.077, 9.256], [-7.047, 0.0, 9.256], [-6.166, -14.166, 9.256], [-2.642, -1.09, 9.256], [-0.881, -3.269, 9.256], [-5.285, -2.18, 9.256], [-3.523, -4.359, 9.256], [-1.762, -6.538, 9.256], [-6.166, -5.449, 9.256], [-4.404, -7.628, 9.256], [-2.642, -9.808, 9.256], [-7.047, -8.718, 9.256], [-5.285, -10.897, 9.256], [-7.487, -10.352, 7.0], [-3.083, -11.442, 7.0], [-8.368, -13.622, 7.0], [-5.725, -12.532, 7.0], [-3.964, -14.711, 7.0], [-0.44, -1.635, 7.0], [-4.844, -0.545, 7.0], [-3.083, -2.724, 7.0], [-1.321, -4.904, 7.0], [-5.725, -3.814, 7.0], [-3.964, -5.994, 7.0], [-2.202, -8.173, 7.0], [-6.606, -7.083, 7.0], [-4.844, -9.263, 7.0]]}, "structure_after_dft": {"cell_A": [[-7.047, 0.0, 0.0], [-1.762, -15.256, 0.0], [0.0, 0.0, 26.245]], "symbols": ["Pt", "S", "S", "Pt", "S", "S", "Pt", "S", "S", "Pt", "S", "S", "Pt", "S", "S", "Pt", "S", "S", "Pt", "S", "S", "Pt", "S", "S", "Pt", "S", "S", "Pt", "S", "S", "Nb", "Nb", "Nb", "Nb", "Nb", "Nb", "Nb", "Nb", "Nb", "Nb", "Nb", "Nb", "Nb", "Nb", "Nb", "Nb", "Nb", "Nb", "Nb", "Nb", "Nb", "Nb", "Nb", "Nb", "Nb", "Nb", "Nb", "Nb", "Nb", "Nb", "Nb", "Nb", "Nb", "Nb", "Nb", "Nb", "Nb", "Nb", "Nb", "Nb", "Nb", "Nb", "Nb", "Nb", "Nb", "Nb", "Nb", "Nb", "Nb", "Nb", "Nb", "Nb", "Nb", "Nb", "Nb", "Nb"], "positions_A": [[-13.674, -14.421, 17.387], [-13.988, -12.46, 18.646], [-11.93, -13.238, 16.002], [-10.349, -14.886, 18.648], [-10.34, -12.572, 18.78], [-8.405, -13.541, 15.728], [-12.205, -11.442, 17.516], [-12.394, -9.34, 18.715], [-10.508, -10.456, 16.214], [-14.126, -8.403, 17.327], [-14.142, -6.289, 18.554], [-12.38, -7.274, 16.131], [-8.715, -11.581, 17.371], [-8.736, -9.514, 18.617], [-6.933, -10.533, 15.925], [-10.566, -8.416, 17.497], [-10.553, -6.443, 18.835], [-8.912, -7.946, 15.774], [-12.064, -5.254, 17.6], [-11.762, -3.28, 18.803], [-9.101, -4.739, 15.727], [-8.886, -4.893, 18.364], [-7.79, -3.062, 19.004], [-5.73, -3.981, 15.663], [-9.776, -2.113, 18.701], [-10.678, -0.045, 19.2], [-7.85, -1.489, 15.694], [-6.266, -2.236, 17.386], [-6.473, -0.293, 18.652], [-4.272, -0.942, 15.916], [-0.059, 0.008, 13.925], [-2.693, -1.132, 14.031], [-0.909, -3.345, 14.044], [-5.367, -2.091, 14.04], [-3.687, -4.264, 14.012], [-1.786, -6.431, 13.966], [-6.213, -5.615, 13.942], [-4.376, -7.668, 13.921], [-2.603, -9.761, 14.032], [-6.977, -8.735, 14.14], [-5.2, -11.012, 14.147], [-3.489, -13.147, 13.995], [-7.923, -11.895, 13.988], [-6.225, -14.19, 14.135], [-8.368, -13.622, 11.648], [-3.964, -14.711, 11.648], [-0.44, -1.635, 11.648], [-4.844, -0.545, 11.648], [-3.083, -2.724, 11.648], [-1.321, -4.904, 11.648], [-5.725, -3.814, 11.648], [-3.964, -5.994, 11.648], [-2.202, -8.173, 11.648], [-6.606, -7.083, 11.648], [-4.844, -9.263, 11.648], [-3.083, -11.442, 11.648], [-7.487, -10.352, 11.648], [-5.725, -12.532, 11.648], [-7.927, -11.987, 9.302], [-3.523, -13.077, 9.302], [-7.047, 0.0, 9.302], [-6.166, -14.166, 9.302], [-2.642, -1.09, 9.302], [-0.881, -3.269, 9.302], [-5.285, -2.18, 9.302], [-3.523, -4.359, 9.302], [-1.762, -6.538, 9.302], [-6.166, -5.449, 9.302], [-4.404, -7.628, 9.302], [-2.642, -9.808, 9.302], [-7.047, -8.718, 9.302], [-5.285, -10.897, 9.302], [-7.487, -10.352, 7.039], [-3.083, -11.442, 7.039], [-8.368, -13.622, 7.039], [-5.725, -12.532, 7.039], [-3.964, -14.711, 7.039], [-0.44, -1.635, 7.039], [-4.844, -0.545, 7.039], [-3.083, -2.724, 7.039], [-1.321, -4.904, 7.039], [-5.725, -3.814, 7.039], [-3.964, -5.994, 7.039], [-2.202, -8.173, 7.039], [-6.606, -7.083, 7.039], [-4.844, -9.263, 7.039]]}}, {"contact_thickness": "5 planes", "contact_strains": [0.0294, -0.0283], "area_A2": 107.5, "weight": 0.5, "values": {"electron_barrier_eV": 2.142, "hole_barrier_eV": 0.508, "work_function_of_slab_underside_eV": 4.711, "vacuum_level_change_on_adding_sheet_eV": 1.018, "rigid_work_of_separation_J_per_m2": 5.754, "spacing_between_outer_planes_A": 1.779}, "largest_force_eV_per_A": 0.039, "structure_from_learned_potential": {"cell_A": [[-7.047, 0.0, 0.0], [-1.762, -15.256, 0.0], [0.0, 0.0, 28.5]], "symbols": ["Pt", "S", "S", "Pt", "S", "S", "Pt", "S", "S", "Pt", "S", "S", "Pt", "S", "S", "Pt", "S", "S", "Pt", "S", "S", "Pt", "S", "S", "Pt", "S", "S", "Pt", "S", "S", "Nb", "Nb", "Nb", "Nb", "Nb", "Nb", "Nb", "Nb", "Nb", "Nb", "Nb", "Nb", "Nb", "Nb", "Nb", "Nb", "Nb", "Nb", "Nb", "Nb", "Nb", "Nb", "Nb", "Nb", "Nb", "Nb", "Nb", "Nb", "Nb", "Nb", "Nb", "Nb", "Nb", "Nb", "Nb", "Nb", "Nb", "Nb", "Nb", "Nb", "Nb", "Nb", "Nb", "Nb", "Nb", "Nb", "Nb", "Nb", "Nb", "Nb", "Nb", "Nb", "Nb", "Nb", "Nb", "Nb", "Nb", "Nb", "Nb", "Nb", "Nb", "Nb", "Nb", "Nb", "Nb", "Nb", "Nb", "Nb", "Nb", "Nb"], "positions_A": [[-13.361, -22.919, 19.708], [-13.629, -20.959, 21.006], [-11.884, -21.59, 18.317], [-9.517, -22.703, 21.096], [-10.118, -20.632, 21.5], [-8.371, -22.251, 18.002], [-11.914, -19.802, 19.894], [-11.828, -17.851, 21.231], [-10.162, -18.79, 18.744], [-13.451, -16.869, 19.937], [-13.14, -14.284, 21.337], [-11.687, -15.832, 18.761], [-8.45, -19.946, 20.001], [-8.105, -17.846, 21.172], [-7.185, -19.206, 18.052], [-9.943, -16.829, 20.062], [-9.906, -14.863, 21.354], [-8.139, -15.847, 18.701], [-11.381, -13.738, 19.891], [-11.247, -11.666, 21.01], [-9.434, -12.836, 18.452], [-7.879, -13.768, 19.995], [-7.773, -11.694, 20.968], [-5.656, -12.722, 18.052], [-9.503, -10.671, 19.72], [-9.602, -8.678, 21.021], [-7.728, -10.137, 18.116], [-6.015, -10.754, 19.724], [-6.008, -8.827, 21.122], [-4.196, -9.626, 18.336], [-0.023, 0.032, 16.398], [-2.628, -1.109, 16.366], [-0.829, -3.264, 16.365], [-5.287, -2.073, 16.529], [-3.436, -4.394, 16.568], [-1.693, -6.568, 16.339], [-6.109, -5.425, 16.232], [-4.387, -7.635, 16.536], [-2.666, -9.814, 16.306], [-7.068, -8.685, 16.285], [-5.31, -10.853, 16.42], [-3.598, -13.062, 16.33], [-7.96, -12.012, 16.462], [-6.212, -14.256, 16.256], [-8.368, -13.622, 14.024], [-3.964, -14.711, 14.024], [-0.44, -1.635, 14.024], [-4.844, -0.545, 14.024], [-3.083, -2.724, 14.024], [-1.321, -4.904, 14.024], [-5.725, -3.814, 14.024], [-3.964, -5.994, 14.024], [-2.202, -8.173, 14.024], [-6.606, -7.083, 14.024], [-4.844, -9.263, 14.024], [-3.083, -11.442, 14.024], [-7.487, -10.352, 14.024], [-5.725, -12.532, 14.024], [-7.927, -11.987, 11.644], [-3.523, -13.077, 11.644], [-7.047, 0.0, 11.644], [-6.166, -14.166, 11.644], [-2.642, -1.09, 11.644], [-0.881, -3.269, 11.644], [-5.285, -2.18, 11.644], [-3.523, -4.359, 11.644], [-1.762, -6.538, 11.644], [-6.166, -5.449, 11.644], [-4.404, -7.628, 11.644], [-2.642, -9.808, 11.644], [-7.047, -8.718, 11.644], [-5.285, -10.897, 11.644], [-7.487, -10.352, 9.249], [-3.083, -11.442, 9.249], [-8.368, -13.622, 9.249], [-5.725, -12.532, 9.249], [-3.964, -14.711, 9.249], [-0.44, -1.635, 9.249], [-4.844, -0.545, 9.249], [-3.083, -2.724, 9.249], [-1.321, -4.904, 9.249], [-5.725, -3.814, 9.249], [-3.964, -5.994, 9.249], [-2.202, -8.173, 9.249], [-6.606, -7.083, 9.249], [-4.844, -9.263, 9.249], [-7.047, -8.718, 7.0], [-2.642, -9.808, 7.0], [-7.927, -11.987, 7.0], [-5.285, -10.897, 7.0], [-3.523, -13.077, 7.0], [-7.047, 0.0, 7.0], [-6.166, -14.166, 7.0], [-2.642, -1.09, 7.0], [-0.881, -3.269, 7.0], [-5.285, -2.18, 7.0], [-3.523, -4.359, 7.0], [-1.762, -6.538, 7.0], [-6.166, -5.449, 7.0], [-4.404, -7.628, 7.0]]}, "structure_after_dft": {"cell_A": [[-7.047, 0.0, 0.0], [-1.762, -15.256, 0.0], [0.0, 0.0, 28.5]], "symbols": ["Pt", "S", "S", "Pt", "S", "S", "Pt", "S", "S", "Pt", "S", "S", "Pt", "S", "S", "Pt", "S", "S", "Pt", "S", "S", "Pt", "S", "S", "Pt", "S", "S", "Pt", "S", "S", "Nb", "Nb", "Nb", "Nb", "Nb", "Nb", "Nb", "Nb", "Nb", "Nb", "Nb", "Nb", "Nb", "Nb", "Nb", "Nb", "Nb", "Nb", "Nb", "Nb", "Nb", "Nb", "Nb", "Nb", "Nb", "Nb", "Nb", "Nb", "Nb", "Nb", "Nb", "Nb", "Nb", "Nb", "Nb", "Nb", "Nb", "Nb", "Nb", "Nb", "Nb", "Nb", "Nb", "Nb", "Nb", "Nb", "Nb", "Nb", "Nb", "Nb", "Nb", "Nb", "Nb", "Nb", "Nb", "Nb", "Nb", "Nb", "Nb", "Nb", "Nb", "Nb", "Nb", "Nb", "Nb", "Nb", "Nb", "Nb", "Nb", "Nb"], "positions_A": [[-13.568, -22.887, 19.697], [-13.79, -21.04, 21.155], [-11.972, -21.606, 18.29], [-9.927, -22.562, 20.924], [-10.909, -20.56, 21.46], [-8.371, -22.328, 18.001], [-12.404, -19.721, 19.815], [-12.52, -17.582, 21.005], [-11.098, -18.455, 18.269], [-14.319, -16.786, 19.778], [-12.815, -14.18, 21.459], [-13.056, -15.778, 18.079], [-8.767, -20.186, 21.016], [-8.75, -17.895, 21.192], [-7.255, -19.237, 18.02], [-10.587, -16.789, 19.879], [-9.945, -14.987, 21.228], [-8.985, -16.592, 18.088], [-11.214, -13.68, 19.893], [-11.415, -11.592, 20.981], [-9.123, -13.439, 18.134], [-7.837, -14.246, 20.744], [-7.971, -11.909, 20.975], [-5.574, -12.65, 18.09], [-9.657, -10.691, 19.815], [-9.997, -8.615, 20.971], [-7.921, -10.181, 18.191], [-6.206, -10.786, 19.728], [-6.374, -8.729, 21.011], [-4.303, -9.586, 18.283], [-0.006, 0.169, 16.276], [-2.546, -1.23, 16.475], [-0.733, -3.32, 16.413], [-5.248, -2.13, 16.375], [-3.5, -4.429, 16.455], [-1.701, -6.606, 16.358], [-6.16, -5.485, 16.226], [-4.424, -7.639, 16.474], [-2.701, -9.835, 16.34], [-7.11, -8.764, 16.315], [-5.329, -10.84, 16.381], [-3.645, -12.992, 16.312], [-7.992, -11.994, 16.432], [-6.198, -14.175, 16.28], [-8.368, -13.622, 13.99], [-3.964, -14.711, 13.99], [-0.44, -1.635, 13.99], [-4.844, -0.545, 13.99], [-3.083, -2.724, 13.99], [-1.321, -4.904, 13.99], [-5.725, -3.814, 13.99], [-3.964, -5.994, 13.99], [-2.202, -8.173, 13.99], [-6.606, -7.083, 13.99], [-4.844, -9.263, 13.99], [-3.083, -11.442, 13.99], [-7.487, -10.352, 13.99], [-5.725, -12.532, 13.99], [-7.927, -11.987, 11.68], [-3.523, -13.077, 11.68], [-7.047, 0.0, 11.68], [-6.166, -14.166, 11.68], [-2.642, -1.09, 11.68], [-0.881, -3.269, 11.68], [-5.285, -2.18, 11.68], [-3.523, -4.359, 11.68], [-1.762, -6.538, 11.68], [-6.166, -5.449, 11.68], [-4.404, -7.628, 11.68], [-2.642, -9.808, 11.68], [-7.047, -8.718, 11.68], [-5.285, -10.897, 11.68], [-7.487, -10.352, 9.314], [-3.083, -11.442, 9.314], [-8.368, -13.622, 9.314], [-5.725, -12.532, 9.314], [-3.964, -14.711, 9.314], [-0.44, -1.635, 9.314], [-4.844, -0.545, 9.314], [-3.083, -2.724, 9.314], [-1.321, -4.904, 9.314], [-5.725, -3.814, 9.314], [-3.964, -5.994, 9.314], [-2.202, -8.173, 9.314], [-6.606, -7.083, 9.314], [-4.844, -9.263, 9.314], [-7.047, -8.718, 7.072], [-2.642, -9.808, 7.072], [-7.927, -11.987, 7.072], [-5.285, -10.897, 7.072], [-3.523, -13.077, 7.072], [-7.047, 0.0, 7.072], [-6.166, -14.166, 7.072], [-2.642, -1.09, 7.072], [-0.881, -3.269, 7.072], [-5.285, -2.18, 7.072], [-3.523, -4.359, 7.072], [-1.762, -6.538, 7.072], [-6.166, -5.449, 7.072], [-4.404, -7.628, 7.072]]}}], "notes_on_the_results": {"notes": ["in the first cell, the atoms of the sheet's lowest plane lie from 1.64 to 2.19 Å over the contact's top plane, and the barriers are means over places that differ by up to 1.21 eV", "a bond in the sheet has changed by over 10%, so the barriers only say where the free sheet's edges would lie"]}, "run_times": ["starting structure from the learned potential PET-MAD, 2 runs (86 to 100 atoms): 112 to 120 s each on 16 vCPUs (AMD EPYC).", "r²SCAN+rVV10 relaxation in our DFT code (86 atoms): 5,643 s on 16 vCPUs (Intel Xeon).", "r²SCAN+rVV10 single point in our DFT code, 2 runs (86 to 100 atoms): 124 to 166 s each on 60 vCPUs (AMD EPYC, Intel Xeon).", "r²SCAN+rVV10 single points on the whole and its two parts in our DFT code (86 atoms): 504 s on 16 vCPUs (Intel Xeon).", "r²SCAN+rVV10 relaxation in our DFT code, 2 runs (100 atoms): 1,120 to 1,546 s each on 60 vCPUs (AMD EPYC).", "r²SCAN+rVV10 single points on the whole and its two parts in our DFT code (100 atoms): 156 s on 60 vCPUs (AMD EPYC)."]}